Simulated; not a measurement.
{"material": "perovskite SrTiO₃ with 2 Gd for Sr and 1 Sr vacancy in 4 formula units, in the lowest arrangement found, stress-free", "wanted": "its permittivity, soft modes and gap, as a capacitor's dielectric", "series": ["perovskite SrTiO₃ with 2 M for Sr and 1 Sr vacancy in 4 formula units, in the lowest arrangement found, stress-free: M changes", "perovskite SrTiO₃ with n times 2 Gd for Sr and 1 Sr vacancy, in the lowest arrangement found, stress-free: the share changes"], "method": "Plane-wave PAW DFT in VASP 6.6.1 (a patched build, r10), at 0 K and without spin, in a neutral periodic cell, SrGd₂Ti₄O₁₂. It has a cutoff of 600 eV, mostly the GW potentials, a correction for Pulay stress, and 16 k-points, moved a quarter of a step off Γ. The 4f shell of Gd is held in the core. The learned potential PET-MAD relaxed all 3 distinct arrangements of the added and missing atoms. It then searched for distortions from 40 shaken starts, and PBEsol relaxed its lowest 3 minima and went on from the lowest. Each functional relaxed the atoms and the lattice itself, and went on downhill wherever a vibration at Γ was unstable, alone or with a strain, whose stiffness was taken from the learned potential. So only distortions with this cell's period were tried. Force constants are by central differences: along all 54 directions in PBEsol, and along the soft and polar ones (10 in r²SCAN+rVV10 and 11 in the LDA) in the others, with PBEsol's between the rest. Optical permittivities and Born charges are by perturbation theory, which VASP doesn't have for meta-GGAs. So each permittivity that is labelled r²SCAN+rVV10 has that functional's structure and forces, but PBEsol's optical part and Born charges on that structure. For fields of 1 MV/cm, the atoms are relaxed at fixed strain under the field's forces on their zero-field Born charges, with the symmetry that the field leaves. Gaps are on a finer mesh through Γ. A hybrid's is for the r²SCAN+rVV10 structure, as PBEsol's gap there plus the hybrid's change from it on a coarse mesh. The dielectric-dependent hybrid is PBE0 with its share of exact exchange set to 1 over PBEsol's mean optical permittivity there.", "definitions": "Permittivities are relative and at fixed strain, for one domain with classical ions at 0 K, and have no part from moving walls, hopping defects or carriers. a, b and c are the conventional axes of the ideal perovskite structure, as this cell deforms them. Where it shears them, values along a, b and c are along the three perpendicular directions that lie nearest to them. A mean is a third of the trace. A numerical range is for every force constant being 0.1 eV/Å² stiffer or softer, and a permittivity is given as over a value where a direction that carries a dipole is too flat to resolve. The permittivity between two fields is the change in electric displacement over the change in field, each applied to the relaxed cell. An axis's soft mode is the lowest transverse vibration that gives at least a tenth of the ions' permittivity along it, or else the one that gives most. Where several give about a tenth, a slight change in the forces can change which that is. A negative frequency is an imaginary one. A polar distortion is one that allows a polarisation which the ions on their ideal sites wouldn't, and may be only a dopant's off-centring. Shifts are from the nearest ideal sites, less the anions' mean shift. Their polarisation has no part from the electrons, and includes that of the atoms that move around a dopant or vacancy, which isn't ferroelectricity. Space groups hold within 0.012 Å, and coordinations are Hoppe's effective ones. A cell's framework is the bonds of the cations on Ti's sites, up to 1.3 times each one's mean length. The cell counts as its phase while it keeps most of the ideal framework's bonds, gains few others, and keeps roughly its shape, so it may be tilted, distorted, or rebuilt around a dopant.", "known_errors": ["Against measurements, where the first method is judged by marks that were set beforehand. In these checks alone, a cell with any polar distortion counts as having a 1/ε of 0, since none of the measured crystals is ferroelectric.", "1/ε of titanates and KTaO₃ at room temperature, in r²SCAN+rVV10, PBEsol and the LDA: 5 values are off by a mean 46%, 61% and 32%, or with signs −43%, −61% and −12% (mark 20%). That misses. Scored again afterwards, with each polar cell's own permittivity: 5 values are off by a mean 36%, 42% and 32%, or with signs −33%, −41% and −12%.", "1/ε of rutile, titanates and BaZrO₃ under 50 K, in r²SCAN+rVV10, PBEsol and the LDA: 6 values are off by a mean 32%, 49% and 31%, or with signs −27%, −49% and −2.7% (mark 20%). That misses.", "1/ε between undoped oxides or their axes, in r²SCAN+rVV10, PBEsol and the LDA: 20 changes are off by 23%, 24% and 26% of their mean size (mark 50%); the sign is right in 20, 20 and 20 of 20 (mark 80%). That passes. Scored again afterwards, with each polar cell's own permittivity: 20 changes are off by 24%, 26% and 26% of their mean size; the sign is right in 20, 19 and 20 of 20.", "1/ε with doping or alloying, in rutile, perovskites and MgO, where Al in rutile has only a sign, in r²SCAN+rVV10, PBEsol and the LDA: 7 changes are off by 132%, 122% and 136% of their mean size (mark 50%); the sign is right in 8, 5 and 7 of 10 (mark 80%). That misses. Scored again afterwards, with each polar cell's own permittivity: 7 changes are off by 62%, 72% and 63% of their mean size; the sign is right in 8, 6 and 7 of 10.", "Whether a crystal, alloy or strained film is ferroelectric when cold, in r²SCAN+rVV10, PBEsol and the LDA: it's right in 17, 15 and 17 of 19 (mark 80%). That passes.", "SrTiO₃'s permittivity between ±1 MV/cm at room temperature, from a fit that is probably extrapolated, and which of two directions in rutile a field lowers more, in r²SCAN+rVV10, PBEsol and the LDA: 1 value is off by 39%, 54% and 17%, or with signs 39%, 54% and 17% (mark 30%); the sign is right in 1, 1 and 1 of 1 (mark 100%). That misses.", "Undoped oxides' soft modes at room temperature, in r²SCAN+rVV10, PBEsol and the LDA: 11 values are off by a mean 17%, 27% and 15%, or with signs −14%, −27% and −9% (mark 15%). That misses.", "Undoped oxides' lattice constants at room temperature, in r²SCAN+rVV10, PBEsol and the LDA: 12 values are off by a mean 0.2%, 0.3% and 1.2%, or with signs −0.2%, −0.3% and −1.2% (mark 0.5%). That passes.", "Undoped oxides' optical permittivity, which for the first method is PBEsol's on its structure, in r²SCAN+rVV10, PBEsol and the LDA: 7 values are off by a mean 15%, 16% and 15%, or with signs 15%, 16% and 15% (mark 10%). That misses.", "Undoped oxides' gaps, mostly optical ones, in HSE06, the dielectric-dependent hybrid, r²SCAN+rVV10, PBEsol and the LDA: 18 values are off by a mean 8%, 6%, 29%, 42% and 40%, or with signs −2.6%, 3.0%, −29%, −42% and −40% (mark 10%); 11 changes are off by 38%, 20%, 38%, 48% and 43% of their mean size (mark 50%); the sign is right in 10, 11, 10, 9 and 10 of 11 (mark 80%). That passes.", "Undoped SrTiO₃ is slightly ferroelectric here in r²SCAN+rVV10 and PBEsol, but not in the LDA, so a change that undoes this can raise its permittivity. The real crystal isn't polar even when cold, because of its ions' quantum motion, which is left out here.", "A ferroelectric cell's permittivity is that of one frozen domain. So a dopant or strain that makes it more polar can lower it here, and yet raise it at room temperature, by bringing the Curie point nearer. No such permittivity has a check against measurements.", "A finer k-mesh moved a soft mode's force constant by up to 0.1 eV/Å² in rutile, anatase and SrTiO₃, which is about 3% of a permittivity of 100, and 30% of one of 1,000. Equivalent axes can differ by as much. Four cases were repeated whole on finer meshes, which moved their gaps by under 1%.", "In the first 63 repeats in Quantum ESPRESSO, with other potentials, PBEsol's 1/ε differed by a median 3%. Soft crystals differed more: KTaO₃'s permittivity was about 330 here and 2,500 there, and BaO's 109 and 75.", "A doped cell is one arrangement, and not an average over them. So the arrangement, and the cell's shape, can decide the sign of a change, and of a trend with the share.", "The learned potential slightly favours polar forms. Of the first 135 cells that were searched again from another seed, two ended lower, by 1 and 4 meV per formula unit. "], "doubts": ["Some of these results are doubtful; see the notes after them."], "static_permittivity_along_a_b_c": {"r²SCAN+rVV10": [35.5, 55.4, 88.9], "PBEsol": [34.3, 57.9, 91.0], "LDA": [36.5, 51.7, 70.0]}, "mean_static_permittivity": {"r²SCAN+rVV10": 59.9, "PBEsol": 61.1, "LDA": 52.7}, "optical_permittivity_along_a_b_c": {"PBEsol on the r²SCAN+rVV10 structure": [5.93, 5.88, 6.18], "PBEsol": [5.89, 5.84, 6.18], "LDA": [6.03, 5.92, 6.22]}, "along c (the most polarisable axis in PBEsol)": {"static_permittivity's_numerical_range": {"r²SCAN+rVV10": [85.8, 92.3], "PBEsol": [87.8, 94.5], "LDA": [68.2, 71.9]}, "permittivity_between_fields_of_±1_MV_per_cm": {"r²SCAN+rVV10": 85.1, "PBEsol": 87.0, "LDA": 68.0}, "polarisation_gained_in_each_field_uC_per_cm2": {"r²SCAN+rVV10": [7.45, 7.45], "PBEsol": [7.61, 7.61], "LDA": [5.93, 5.93]}, "energy_stored_in_each_field_J_per_cm3": {"r²SCAN+rVV10": [3.63, 3.63], "PBEsol": [3.7, 3.7], "LDA": [2.9, 2.9]}}, "soft_mode_along_a_b_c_per_cm": {"r²SCAN+rVV10": [182, 156, 129], "PBEsol": [177, 95, 128], "LDA": [265, 158, 137]}, "its_share_of_the_ions'_permittivity": {"r²SCAN+rVV10": [0.14, 0.15, 0.43], "PBEsol": [0.14, 0.11, 0.41], "LDA": [0.43, 0.12, 0.24]}, "the_cell's_lowest_and_highest_optical_vibration_per_cm": {"PBEsol": [95, 813]}, "gap_eV": {"r²SCAN+rVV10": 2.95, "PBEsol": 2.54, "LDA": 2.52, "HSE06": 4.14, "dielectric-dependent hybrid": 4.11}, "dielectric-dependent_hybrid's_share_of_exact_exchange": 0.167, "space_group": {"r²SCAN+rVV10": "Pm, with a polar distortion", "PBEsol": "Pm, with a polar distortion", "LDA": "Pm, with a polar distortion"}, "a_b_c_A": {"r²SCAN+rVV10": [3.833, 3.799, 3.858], "PBEsol": [3.833, 3.792, 3.85], "LDA": [3.789, 3.761, 3.823]}, "angles_deg": {"r²SCAN+rVV10": [90.0, 90.0, 90.9], "PBEsol": [90.0, 90.0, 91.1], "LDA": [90.0, 90.0, 91.0]}, "volume_per_formula_unit_A3": {"r²SCAN+rVV10": 56.16, "PBEsol": 55.95, "LDA": 54.47}, "mean_polar_shift_of_Ti_along_a_b_c_A": {"r²SCAN+rVV10": [-0.133, 0.039, 0.0], "PBEsol": [-0.14, 0.041, 0.0], "LDA": [-0.121, 0.037, 0.0]}, "polarisation_of_the_ions'_shifts_by_formal_charges_uC_per_cm2": {"r²SCAN+rVV10": 28.4, "PBEsol": 29.9, "LDA": 27.8}, "mean_angle_at_the_anions_that_join_octahedra_deg": {"r²SCAN+rVV10": 154.7, "PBEsol": 154.4, "LDA": 154.6}, "what_explains_them_in_r²SCAN+rVV10": {"by_element": {"Gd": {"mean_bond_A": 2.415, "shortest_bond_A": 2.318, "coordination": 8.0, "largest_shift_A": 0.34, "mean_PBEsol_born_charge_along_a_b_c_e": [4.05, 4.08, 3.68]}, "Sr": {"mean_bond_A": 2.618, "shortest_bond_A": 2.424, "coordination": 8.9, "largest_shift_A": 0.09, "mean_PBEsol_born_charge_along_a_b_c_e": [2.58, 2.33, 2.63]}, "Ti": {"mean_bond_A": 1.94, "shortest_bond_A": 1.815, "coordination": 5.6, "largest_shift_A": 0.16, "mean_PBEsol_born_charge_along_a_b_c_e": [6.14, 6.18, 6.74]}, "O": {"largest_shift_A": 0.52, "mean_PBEsol_born_charge_along_a_b_c_e": [-2.94, -2.93, -3.08]}}, "framework's_bonds": {"ideal": 24, "lost": 0, "new": 0}, "valence_edge": {"over_the_mean_potential_at_the_oxygen_cores_eV": 122.04, "elements'_shares": {"O": 0.95}}, "conduction_edge": {"over_the_mean_potential_at_the_oxygen_cores_eV": 124.99, "elements'_shares": {"Ti": 0.93, "O": 0.05}}}, "changes": {"from": "perovskite SrTiO₃, stress-free", "1000 over the mean static permittivity": {"r²SCAN+rVV10": 15.2, "PBEsol": 13.3, "LDA": 17.5, "methods_agree_on_the_sign": "yes"}, "the permittivity between fields of ±1 MV/cm along the most polarisable axis": {"r²SCAN+rVV10": -153.9, "PBEsol": -180.0, "LDA": -127.0, "methods_agree_on_the_sign": "yes"}, "the gap, in eV": {"r²SCAN+rVV10": 0.57, "PBEsol": 0.42, "LDA": 0.54, "HSE06": 0.65, "dielectric-dependent hybrid": 0.69, "methods_agree_on_the_sign": "yes"}}, "wholly_in_r²SCAN+rVV10": {"method": "The same structure and force constants, with r²SCAN+rVV10's own optical permittivity and Born charges, from finite fields on a k-mesh of their own. In tests in PBEsol, such meshes made the optical permittivity 2 to 3% too low.", "static_permittivity_along_a_b_c": [34.6, 53.5, 85.5], "optical_permittivity_along_a_b_c": [5.37, 5.29, 5.52]}, "r²SCAN+rVV10_structure": {"cell_A": [[3.802, 3.768, 0.0], [3.863, -3.829, 0.0], [0.0, 0.0, -7.717]], "fractional_positions": {"Gd": "0.0044 0.9549 0.5000; 0.4912 0.4483 0.5000", "Sr": "0.9920 0.0225 0.0000", "Ti": "0.9845 0.4925 0.7601; 0.9845 0.4925 0.2399; 0.4986 0.9832 0.7566; 0.4986 0.9832 0.2434", "O": "0.9191 0.5219 0.5000; 0.0536 0.5043 0.0000; 0.2159 0.2189 0.7012; 0.5773 0.0288 0.5000; 0.2159 0.2189 0.2988; 0.4546 0.9839 0.0000; 0.2862 0.7259 0.6911; 0.2862 0.7259 0.3089; 0.7157 0.2918 0.7694; 0.8030 0.8054 0.7598; 0.7157 0.2918 0.2306; 0.8030 0.8054 0.2402"}}, "notes_on_the_results": {"doubts": ["In r²SCAN+rVV10, PBEsol and the LDA the cell is polar, so its permittivity may be a frozen ferroelectric's, and far from that at room temperature."]}, "run_times": ["a search with the learned potential PET-MAD (19 atoms): 137 s on 16 vCPUs (AMD EPYC).", "PBEsol relaxation in VASP, 4 runs (19 atoms): 161 to 327 s each on 16 vCPUs (AMD EPYC).", "PBEsol forces on displaced atoms in VASP, 4 runs (19 atoms): 748 to 1,004 s each on 16 vCPUs (AMD EPYC, Intel Xeon).", "r²SCAN+rVV10 relaxation in VASP (19 atoms): 550 s on 16 vCPUs (AMD EPYC).", "PBEsol permittivity and Born charges by perturbation theory in VASP, 2 runs (19 atoms): 276 to 592 s each on 16 vCPUs (AMD EPYC).", "r²SCAN+rVV10 forces on displaced atoms in VASP, 3 runs (19 atoms): 577 to 1,259 s each on 16 vCPUs (AMD EPYC, Intel Xeon).", "r²SCAN+rVV10 relaxation under constant forces in VASP (19 atoms): 897 s on 16 vCPUs (AMD EPYC).", "r²SCAN+rVV10 levels on a fine mesh in VASP (19 atoms): 428 s on 16 vCPUs (AMD EPYC).", "PBEsol relaxation under constant forces in VASP (19 atoms): 240 s on 16 vCPUs (AMD EPYC).", "PBEsol levels on a fine mesh in VASP, 2 runs (19 atoms): 149 to 183 s each on 16 vCPUs (AMD EPYC).", "LDA relaxation in VASP (19 atoms): 230 s on 16 vCPUs (AMD EPYC).", "LDA forces on displaced atoms in VASP, 2 runs (19 atoms): 256 to 760 s each on 16 vCPUs (AMD EPYC).", "LDA permittivity and Born charges by perturbation theory in VASP (19 atoms): 716 s on 16 vCPUs (AMD EPYC).", "LDA relaxation under constant forces in VASP (19 atoms): 119 s on 16 vCPUs (Intel Xeon).", "LDA levels on a fine mesh in VASP (19 atoms): 138 s on 16 vCPUs (AMD EPYC).", "HSE06 single point in VASP (19 atoms): 448 s on 32 vCPUs (AMD EPYC).", "dielectric-dependent hybrid single point in VASP (19 atoms): 410 s on 32 vCPUs (AMD EPYC).", "r²SCAN+rVV10 permittivity and Born charges in finite fields in VASP (19 atoms): 1,723 s on 32 vCPUs (AMD EPYC)."]}